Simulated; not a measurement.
{"formula": "Sn4SeS3", "space_group": "Pm", "property": "piezoelectric response", "method": {"name": "r²SCAN+rVV10, from the Berry phases and stresses of strained cells, the Born charges and the vibrations at Γ, at 0 K, with the response to a field in r²SCAN", "program": "dft", "known_error": "In our tests of r²SCAN on three crystals like wurtzite, d₃₃ was 2 to 20% from the measured one, and a soft crystal's coefficients, or those whose electrons' and atoms' parts largely cancel, can be much further off."}, "notes": ["The coefficients are the independent ones of one domain, in Voigt's notation, with x along a and y in the plane of a and b. e is for a held strain, and d for a free crystal. Both change sign in the inverted crystal.", "The values leave out spin–orbit coupling."], "caution": "The crystal's structure or ground state is in some doubt; see the notes after the results.", "structure": {"cell": {"a": 4.498, "b": 3.996, "c": 11.243, "beta": 90.02}, "sites": [["Sn", "1a", 0, 0, 0], ["Sn", "1a", 0.2268, 0, 0.5114], ["Sn", "1b", 0.4645, 0.5, 0.2675], ["Sn", "1b", 0.7296, 0.5, 0.7713], ["Se", "1a", 0.8785, 0, 0.2418], ["S", "1a", 0.3499, 0, 0.7413], ["S", "1b", 0.3758, 0.5, 0.0357], ["S", "1b", 0.8476, 0.5, 0.543]], "relaxed_in": "r²SCAN+rVV10", "starting_structure": "a calculated one from the Open Quantum Materials Database"}, "values": {"largest_longitudinal_e_C_per_m2": 0.35, "largest_longitudinal_d_pC_per_N": 9.5, "largest_shear_d_pC_per_N": 20.2, "size_of_hydrostatic_d_pC_per_N": 3.4, "largest_longitudinal_g_mV_m_per_N": 43.4, "largest_thickness_coupling_k2_percent": 0.9, "largest_shear_thickness_coupling_k2_percent": 1.8, "largest_clamped_film_e31f_C_per_m2": 0.31, "largest_harvesting_figure_GPa": 0.42, "e_C_per_m2": {"e11": 0.17, "e12": 0.07, "e13": -0.12, "e15": -0.04, "e24": 0.02, "e26": 0.15, "e31": -0.05, "e32": -0.03, "e33": 0.35, "e35": 0.05}, "d_pC_per_N": {"d11": 8.6, "d12": -1.8, "d13": -4.7, "d15": -1.7, "d24": 0.9, "d26": 4.1, "d31": -6.5, "d32": 0.7, "d33": 8.5, "d35": 2.0}, "elastic_constants_GPa": {"C11": 36.3, "C12": 33.5, "C13": 18.8, "C22": 82.6, "C23": 15.8, "C33": 53.9, "C44": 24.3, "C55": 23.7, "C66": 37.1, "C15": 0.7, "C25": 0.4, "C35": 0.5, "C46": 0.2}}, "ground_state": {"method": "r²SCAN+rVV10", "program": "dft", "energy_above_hull_meV_per_atom": 4, "magnetic_order": "none"}, "notes_on_the_results": {"notes": ["The longitudinal e is largest in size along c, at +0.35 C/m². Of that, +0.06 comes from the electrons with the atoms held, and +0.29 from the atoms' shifts, to which the vibration at 145 cm⁻¹ (56% Se and 38% Sn, by kinetic energy) gives +0.96.", "A plate's most nearly longitudinal thickness vibration has a coupling k² of up to 0.9%, with the plate's normal along c. Along it, the static permittivity with the cell held is 28.5, and the stiffness against stretching is 54 GPa. A shear thickness vibration's k² is up to 1.8%, with the normal along (x, y, z) = (−0.67, 0.00, 0.74). Its motion is along (x, y, z) = (0.79, 0.00, 0.61), with an e of 0.24 C/m² in size and a stiffness at zero field of 12.9 GPa. The static permittivity along that normal is 27.0.", "In a film that its substrate holds in the plane, the transverse coefficient e₃₁,f, which is the charge on its faces for a stretch in the plane, is up to 0.31 C/m² in size, with the film's normal along (x, y, z) = (−0.93, 0.00, 0.36). With that normal, e₃₁,f is +0.31 C/m² for a stretch along (x, y, z) = (0.36, 0.00, 0.93), against +0.12 for one across that. Of the +0.31, 0.00 comes from the electrons with the atoms held, and +0.31 from the atoms' shifts, to which the vibration at 145 cm⁻¹ (56% Se and 38% Sn, by kinetic energy) gives +0.36. The harvesting figure e₃₁,f²/ε is up to 0.42 GPa, with the normal along (x, y, z) = (−0.94, 0.00, 0.35), where e₃₁,f is 0.30 C/m² in size and the film's relative permittivity is 25.1.", "In size, the largest longitudinal d is 9.5 pC/N, along (x, y, z) = (−0.98, 0.00, 0.20). The largest voltage coefficient g of a plate with electrodes on its faces, which is d over the free crystal's permittivity, both along its normal, is 43.4 mV m/N, along (x, y, z) = (−0.98, 0.00, 0.18). The largest shear coefficient of any cut is 20.2 pC/N in size, with the field along (x, y, z) = (−0.66, 0.00, 0.75), and the shear in a plane that contains the field. The hydrostatic coefficient, which is the polarisation that an equal pressure on all sides gives, is 3.4 pC/N in size.", "The remaining notes are on the crystal's structure and ground state.", "At its size, the gap in r²SCAN+rVV10 is typically 20 to 40% too narrow, by our tests, and can be under half the real one."]}, "run_times": {"this_property": ["r²SCAN+rVV10 finite-difference Γ-point phonons with their ground state (8 atoms, 100 k-points): 72 s on 16 vCPUs (AMD EPYC).", "r²SCAN DFPT permittivity and Born charges with their ground state (8 atoms, 100 k-points, 440-point k-mesh for the density and further k-points of its own for the field's response): 1.9 min on 16 vCPUs (AMD EPYC).", "r²SCAN+rVV10 single point with Berry-phase polarisation, 5 runs (8 atoms, 216 k-points): 17 to 20 s each on 4 vCPUs (AMD EPYC), summing to 93 s.", "r²SCAN+rVV10 single point with Berry-phase polarisation, 4 runs (8 atoms, 216 k-points): 10 to 19 s each on 16 vCPUs (AMD EPYC), summing to 61 s.", "Together these used 72 vCPU-minutes."]}}